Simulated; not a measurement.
{"material": "amorphous Si₀.₉Dy₀.₁O₁.₁₉N₀.₅₁ on 4H-SiC", "family": "amorphous insulators on GaN and silicon carbide", "design": {"channel": "4H-SiC", "host": "Si", "guest": "Dy", "share": 0.1, "nitrogen": 0.3}, "what": "one cell of amorphous Si₀.₉Dy₀.₁O₁.₁₉N₀.₅₁", "formula": "Dy4N22O51Si39", "method": "Quenched from the melt with the learned potential PET-MAD, which also gave the vibrations, and relaxed with its cell in r²SCAN (our DFT code). The gap with vibrations is from one snapshot, so its difference from the gap at rest is noisy. A gap is at Γ. It passes over one filled level for every 20 anions, and up to as many empty ones that are spread over fewer than ten atoms. The optical permittivity is from r²SCAN in VASP.", "check_against_measurements": {"summary": "Barriers for holes were compared with 18 photoemission values from three groups, mostly of simple oxides on GaN. A change of insulator within one group's values was 0.63 eV off, against 1.03 eV for predicting no change, but among the metal oxides alone it was hardly better than predicting no change. Barriers for electrons failed the same check (1.6 eV off, no better than no change), and oxynitrides, the interface's own dipole and the other properties are unchecked.", "properties": {"barrier for holes": {"bar": "missed, with an error in a change of 0.63 eV, where 0.5 was allowed and predicting no change gives 1.03", "least_change_taken_as_resolved": "0.65 eV"}}, "failed": {"barrier for electrons": "an error in a change of 1.63 eV, against a bar of 0.50 and 1.60 for predicting no change"}}, "known_limit": "Against 12 measured cases on GaN and SiC, ten of this method's conduction edges were within about 0.8 eV, as often high as low. MgO's was about 3 eV too low, and that of an oxide of Al and Ti 1.5 eV too high. So a change in the barrier for electrons between insulators was no better than predicting none. Where our DFT code holds a lanthanide's 4f shell in the core, it uses pslibrary's PAW files with an added f projector. That projector was set by agreement with VASP, so a repeat in VASP isn't wholly independent.", "caveats": ["The learned potential treated Dy as Y. DFT has Dy with its 4f shell in the core, so the edges leave out any 4f levels.", "By our own rule, a cell is partly crystallised if its cations' strongest Bragg peak is over half a perfect crystal's. Glassy ones have 0.15 to 0.4 of it, and some lie between.", "The hybrid's gaps of these glasses can miss those of real films by about 2 eV either way. Silica's is 9.9 eV against a measured 8.9 (Afanas'ev and Stesmans, 2000), and MgO's barriers on GaN are 2.3 eV for holes and 0.1 for electrons, against a measured 1.2 and 2.8 (Supardan and colleagues, 2019)."], "quench_ps": 13.8, "partly_crystallised": false, "density_g_cm3": 2.937, "optical_permittivity_zz": 2.623, "gap_ev": {"r2scan": 4.28, "hse06": 5.23, "dielectric_dependent_pbe0": 7.168, "dielectric_dependent_pbe0_with_vibrations": 7.065}, "cations": {"Dy": {"anions_around": 6.25, "median_bond_angstrom": 2.399}, "Si": {"anions_around": 4.026, "median_bond_angstrom": 1.657}}, "largest_force_left_ev_angstrom": 0.051, "structure_from_learned_potential": {"lattice_angstrom": [[11.722, 0.0, 0.0], [0.0, 11.722, 0.0], [0.0, 0.0, 11.722]], "sites_fractional": [["O", 0.5289, 0.5171, 0.3313], ["N", 0.0433, 0.4324, 0.9743], ["O", 0.7009, 0.5574, 0.4536], ["O", 0.339, 0.4149, 0.36], ["Si", 0.2584, 0.3046, 0.3616], ["O", 0.1914, 0.279, 0.4809], ["N", 0.4743, 0.205, 0.9016], ["Si", 0.6842, 0.8534, 0.2908], ["Si", 0.9859, 0.193, 0.7001], ["Si", 0.4766, 0.8595, 0.6904], ["O", 0.0957, 0.024, 0.9819], ["Si", 0.6555, 0.8314, 0.527], ["Si", 0.177, 0.0722, 0.0909], ["N", 0.0975, 0.7531, 0.0145], ["Si", 0.3775, 0.0805, 0.681], ["O", 0.1394, 0.0578, 0.4308], ["Si", 0.9036, 0.4319, 0.652], ["Si", 0.9917, 0.5146, 0.8686], ["Si", 0.2563, 0.5058, 0.8564], ["Si", 0.9944, 0.7042, 0.1146], ["O", 0.5093, 0.1225, 0.6942], ["O", 0.521, 0.1612, 0.4512], ["O", 0.6294, 0.7834, 0.397], ["O", 0.4097, 0.9826, 0.3581], ["Si", 0.172, 0.6895, 0.9094], ["Si", 0.3661, 0.2737, 0.8248], ["O", 0.4893, 0.336, 0.2119], ["N", 0.7893, 0.8964, 0.5353], ["O", 0.8638, 0.721, 0.0725], ["O", 0.6719, 0.0872, 0.8687], ["O", 0.9857, 0.7209, 0.6788], ["Dy", 0.5953, 0.8533, 0.9661], ["O", 0.7858, 0.5023, 0.6442], ["Si", 0.4306, 0.451, 0.2624], ["Si", 0.6453, 0.2081, 0.4227], ["N", 0.2529, 0.3608, 0.8772], ["Si", 0.2969, 0.6852, 0.7002], ["Si", 0.4365, 0.1083, 0.012], ["N", 0.3439, 0.554, 0.7506], ["O", 0.9051, 0.6208, 0.8884], ["O", 0.3687, 0.5308, 0.1684], ["N", 0.3222, 0.1005, 0.5493], ["O", 0.2374, 0.758, 0.8082], ["N", 0.6863, 0.2828, 0.0891], ["O", 0.2262, 0.9447, 0.1368], ["Si", 0.0234, 0.1336, 0.9416], ["Si", 0.1181, 0.3178, 0.9208], ["O", 0.0123, 0.5077, 0.6039], ["O", 0.5462, 0.8192, 0.8029], ["O", 0.6803, 0.2433, 0.7179], ["N", 0.5097, 0.1166, 0.135], ["O", 0.8031, 0.9146, 0.8556], ["Si", 0.5778, 0.2343, 0.1737], ["Si", 0.8068, 0.0513, 0.8482], ["O", 0.1035, 0.2231, 0.0237], ["O", 0.7261, 0.4474, 0.2536], ["Si", 0.1647, 0.8199, 0.1313], ["N", 0.9256, 0.9928, 0.3583], ["O", 0.8854, 0.1133, 0.9527], ["N", 0.2617, 0.5924, 0.9728], ["O", 0.3995, 0.7498, 0.6443], ["Dy", 0.8225, 0.161, 0.1622], ["Si", 0.7842, 0.1944, 0.6345], ["O", 0.7021, 0.9849, 0.3401], ["Dy", 0.4341, 0.9376, 0.1903], ["O", 0.6477, 0.346, 0.4431], ["O", 0.56, 0.5275, 0.6387], ["N", 0.5563, 0.9062, 0.5865], ["N", 0.1149, 0.575, 0.811], ["N", 0.8998, 0.2896, 0.6239], ["N", 0.7521, 0.1396, 0.5004], ["O", 0.3751, 0.9522, 0.728], ["O", 0.3011, 0.171, 0.7588], ["O", 0.4442, 0.3575, 0.7441], ["Si", 0.9135, 0.8994, 0.2398], ["Si", 0.6511, 0.464, 0.3672], ["Si", 0.708, 0.4216, 0.1159], ["Si", 0.5652, 0.5913, 0.98], ["N", 0.947, 0.323, 0.1647], ["O", 0.8678, 0.9822, 0.1404], ["Si", 0.0513, 0.2592, 0.2369], ["Si", 0.8127, 0.6203, 0.9935], ["O", 0.6876, 0.6634, 0.953], ["Si", 0.958, 0.4468, 0.0964], ["O", 0.1657, 0.3315, 0.2613], ["Si", 0.4776, 0.4933, 0.744], ["O", 0.987, 0.2129, 0.3556], ["N", 0.4743, 0.6903, 0.0259], ["O", 0.6045, 0.8573, 0.1784], ["Si", 0.7981, 0.0046, 0.4427], ["Si", 0.0377, 0.0815, 0.3427], ["O", 0.3303, 0.1891, 0.3377], ["Si", 0.3525, 0.6384, 0.0817], ["O", 0.6666, 0.197, 0.2846], ["N", 0.0357, 0.812, 0.2078], ["O", 0.1938, 0.6564, 0.6099], ["O", 0.8141, 0.8069, 0.2721], ["O", 0.5994, 0.4994, 0.0759], ["O", 0.2975, 0.1276, 0.0444], ["O", 0.4506, 0.9702, 0.9895], ["Si", 0.3998, 0.1006, 0.4231], ["O", 0.6956, 0.7099, 0.6109], ["O", 0.2823, 0.7424, 0.1531], ["O", 0.0094, 0.5696, 0.1496], ["Si", 0.0724, 0.6199, 0.6623], ["Si", 0.1859, 0.1466, 0.5273], ["Dy", 0.8361, 0.8183, 0.6965], ["N", 0.8668, 0.1017, 0.7218], ["N", 0.0902, 0.1154, 0.2051], ["O", 0.0898, 0.141, 0.6264], ["Si", 0.6814, 0.573, 0.5878], ["O", 0.9285, 0.4277, 0.7874], ["N", 0.0464, 0.2238, 0.8295], ["N", 0.8223, 0.4877, 0.0501], ["O", 0.5417, 0.5208, 0.863], ["Si", 0.5843, 0.172, 0.7978]]}, "structure_after_r2scan": {"lattice_angstrom": [[11.564, 0.163, 0.209], [0.163, 11.703, 0.072], [0.209, 0.072, 11.993]], "sites_fractional": [["O", 0.521, 0.5227, 0.3316], ["N", 0.0376, 0.4282, 0.9698], ["O", 0.696, 0.5563, 0.4503], ["O", 0.3337, 0.4198, 0.3653], ["Si", 0.2582, 0.3068, 0.3707], ["O", 0.1879, 0.2782, 0.488], ["N", 0.4741, 0.2031, 0.8982], ["Si", 0.6825, 0.8599, 0.2923], ["Si", 0.9867, 0.1879, 0.7029], ["Si", 0.4784, 0.8582, 0.6895], ["O", 0.1008, 0.0192, 0.9851], ["Si", 0.6544, 0.8323, 0.5228], ["Si", 0.1756, 0.0765, 0.089], ["N", 0.0948, 0.7615, 0.0076], ["Si", 0.3778, 0.0768, 0.6813], ["O", 0.1394, 0.0627, 0.4309], ["Si", 0.9112, 0.4305, 0.6521], ["Si", 0.9891, 0.5138, 0.8671], ["Si", 0.2543, 0.5018, 0.8593], ["Si", 0.9907, 0.7124, 0.1072], ["O", 0.5106, 0.1164, 0.6955], ["O", 0.5219, 0.1611, 0.4635], ["O", 0.6317, 0.7855, 0.3968], ["O", 0.4217, 0.9863, 0.3581], ["Si", 0.1702, 0.6893, 0.9076], ["Si", 0.3657, 0.2703, 0.8225], ["O", 0.4875, 0.3405, 0.2162], ["N", 0.789, 0.8942, 0.5339], ["O", 0.8574, 0.7277, 0.0691], ["O", 0.6711, 0.0833, 0.8624], ["O", 0.9821, 0.7131, 0.6761], ["Dy", 0.594, 0.8505, 0.9583], ["O", 0.7942, 0.5041, 0.6324], ["Si", 0.425, 0.456, 0.2654], ["Si", 0.644, 0.2102, 0.4266], ["N", 0.2496, 0.3557, 0.8771], ["Si", 0.3016, 0.6816, 0.7038], ["Si", 0.4398, 0.1133, 0.0126], ["N", 0.3467, 0.5499, 0.7559], ["O", 0.9047, 0.6234, 0.8915], ["O", 0.364, 0.5325, 0.1696], ["N", 0.3227, 0.0935, 0.5521], ["O", 0.2375, 0.7567, 0.8074], ["N", 0.6937, 0.283, 0.099], ["O", 0.2263, 0.9465, 0.1345], ["Si", 0.0221, 0.1235, 0.9373], ["Si", 0.1123, 0.3113, 0.9182], ["O", 0.0272, 0.5002, 0.6086], ["O", 0.5556, 0.8219, 0.7962], ["O", 0.6781, 0.242, 0.7129], ["N", 0.5078, 0.1239, 0.1336], ["O", 0.7992, 0.9055, 0.8491], ["Si", 0.577, 0.2363, 0.177], ["Si", 0.8071, 0.0426, 0.8416], ["O", 0.0932, 0.2155, 0.0197], ["O", 0.7206, 0.4492, 0.2536], ["Si", 0.1623, 0.8246, 0.1217], ["N", 0.9289, 0.9937, 0.3568], ["O", 0.8864, 0.0947, 0.9407], ["N", 0.2564, 0.5881, 0.973], ["O", 0.4085, 0.7441, 0.6512], ["Dy", 0.8287, 0.1727, 0.1876], ["Si", 0.7872, 0.1936, 0.6322], ["O", 0.7026, 0.9881, 0.3459], ["Dy", 0.4335, 0.9468, 0.1912], ["O", 0.6407, 0.3485, 0.4421], ["O", 0.5654, 0.5227, 0.6419], ["N", 0.5502, 0.9075, 0.5811], ["N", 0.1153, 0.5744, 0.8121], ["N", 0.9043, 0.288, 0.6276], ["N", 0.7562, 0.1427, 0.4994], ["O", 0.3726, 0.9492, 0.7314], ["O", 0.3014, 0.1713, 0.7571], ["O", 0.4489, 0.3534, 0.7448], ["Si", 0.9146, 0.907, 0.238], ["Si", 0.6441, 0.4667, 0.3669], ["Si", 0.7069, 0.4236, 0.1192], ["Si", 0.5638, 0.5867, 0.9757], ["N", 0.953, 0.3341, 0.1715], ["O", 0.8731, 0.9978, 0.1451], ["Si", 0.0542, 0.2658, 0.242], ["Si", 0.8108, 0.6242, 0.9964], ["O", 0.6853, 0.6618, 0.9507], ["Si", 0.9597, 0.4527, 0.0955], ["O", 0.1676, 0.3328, 0.2721], ["Si", 0.4825, 0.4883, 0.7475], ["O", 0.9804, 0.2146, 0.3537], ["N", 0.4688, 0.6876, 0.0179], ["O", 0.6035, 0.8636, 0.1838], ["Si", 0.7996, 0.0039, 0.4439], ["Si", 0.0401, 0.0838, 0.3425], ["O", 0.336, 0.192, 0.3482], ["Si", 0.3467, 0.6352, 0.0772], ["O", 0.6592, 0.197, 0.2902], ["N", 0.0329, 0.8159, 0.1991], ["O", 0.2017, 0.6549, 0.6147], ["O", 0.8152, 0.8144, 0.2676], ["O", 0.5959, 0.4968, 0.0731], ["O", 0.2972, 0.1325, 0.0437], ["O", 0.4569, 0.9747, 0.9933], ["Si", 0.4056, 0.099, 0.4293], ["O", 0.6924, 0.708, 0.6038], ["O", 0.2746, 0.74, 0.1449], ["O", 0.011, 0.5765, 0.1379], ["Si", 0.078, 0.6152, 0.6646], ["Si", 0.186, 0.1431, 0.5291], ["Dy", 0.8264, 0.8091, 0.6933], ["N", 0.8674, 0.0972, 0.7178], ["N", 0.0949, 0.1214, 0.2078], ["O", 0.0928, 0.1309, 0.631], ["Si", 0.6831, 0.571, 0.5825], ["O", 0.9254, 0.4325, 0.786], ["N", 0.0449, 0.2182, 0.8289], ["N", 0.8214, 0.4929, 0.0555], ["O", 0.5472, 0.5143, 0.8623], ["Si", 0.5835, 0.1688, 0.7934]]}, "run_times": ["r²SCAN and HSE06 on the channel's crystal in our DFT code (8 atoms): 8 s on 16 vCPUs (Intel Xeon).", "melt, quench and vibrations of the glass with PET-MAD, 6 runs (116 atoms): 1,328 to 1,406 s each on 4 vCPUs (Intel Xeon).", "r²SCAN relaxation of the glass in our DFT code, 6 runs (116 atoms): 171 to 316 s each on 16 vCPUs (Intel Xeon).", "levels of the glass in our DFT code, once with HSE06 and twice with dielectric-dependent PBE0, 6 runs (116 atoms): 232 to 389 s each on 16 vCPUs (Intel Xeon).", "melt and quench of the insulator on the channel with PET-MAD, 10 runs (289 atoms): 1,387 to 4,582 s each on 16 vCPUs (AMD EPYC).", "r²SCAN relaxation of the stack in our DFT code, 10 runs (385 atoms): 155 to 353 s each on 16 vCPUs (Intel Xeon)."]}